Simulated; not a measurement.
{"formula": "Ca2MnCrO6", "space_group": "P-1", "property": "magnetic ground state among collinear orders", "method": {"name": "r²SCAN+U (U = 1.7 eV on Mn and 1 eV on Cr)", "program": "dft", "known_error": "On oxides and halides with a U in our tests, it told rightly whether a magnet has a net moment or is an antiferromagnet in 158 of 184, missed measured ordered moments by 0.3 μB on average, and gave an order to 10 of 11 that really have none. Its competing phases and elements may have used any of our builds. Put on one zero, their energies agreed within 0.13 meV per atom in nine of ten, but about one magnetic run in fifty ended in another state."}, "notes": ["The moments are spins alone, and a site's is that within a sphere whose radius is about 0.4 of its atom's shortest bond.", "A label such as Mn1 counts that element's sites, in the structure's order.", "In our tests on oxides, the gap in r²SCAN with a U missed measured ones by 0.5 eV on average, and was about as often too wide as too narrow.", "With a U, an order of the d orbitals can distort a crystal far more than it really does."], "caution": "Some of these results are doubtful; see the notes after them.", "values": {"magnetic_order": "ferrimagnetic", "kind_of_order_is_decided_in_this_method": null, "net_moment_μB_per_formula_unit": 1.0, "magnetisation_T": 0.11, "site_moments_μB": {"Mn1": 2.52, "Mn2": 2.52, "Cr1": -1.67, "Cr2": -1.66, "O6": 0.08}, "list_of_orders_from_another_structure_or_filling": [{"order": "spins opposed in all of the Mn–Mn pairs at 3.73 Å, none of the Cr–Cr pairs at 3.73 Å and half of the Cr–Mn pairs at 3.74 Å", "energy_meV_per_magnetic_atom": -8.9}, {"order": "spins opposed in all of the Mn–Mn pairs at 3.73 Å, all of the Cr–Cr pairs at 3.73 Å and half of the Cr–Mn pairs at 3.74 Å", "energy_meV_per_magnetic_atom": -8.2}, {"order": "spins opposed in all of the Mn–Mn pairs at 3.73 Å, all of the Cr–Cr pairs at 3.73 Å and all of the Cr–Mn pairs at 3.74 Å", "energy_meV_per_magnetic_atom": -8.0}, {"order": "an order that has the ground state's share of opposed spins among its nearest pairs (spins opposed in none of the Mn–Mn pairs at 3.73 Å, none of the Cr–Cr pairs at 3.73 Å and all of the Cr–Mn pairs at 3.74 Å)", "energy_meV_per_magnetic_atom": -7.2}, {"order": "parallel spins", "energy_meV_per_magnetic_atom": 0}]}, "structure": {"cell": {"a": 5.274, "b": 5.321, "c": 7.4, "alpha": 90.16, "beta": 90.16, "gamma": 90.08}, "sites": [["Ca", "2i", 0.0056, 0.5386, 0.2496], ["Ca", "2i", 0.4897, 0.0372, 0.2505], ["Mn", "1a", 0, 0, 0], ["Mn", "1b", 0, 0, 0.5], ["Cr", "1e", 0.5, 0.5, 0], ["Cr", "1h", 0.5, 0.5, 0.5], ["O", "2i", 0.076, 0.017, 0.7503], ["O", "2i", 0.2091, 0.283, 0.0392], ["O", "2i", 0.2119, 0.2883, 0.4649], ["O", "2i", 0.2834, 0.7908, 0.4637], ["O", "2i", 0.2874, 0.7859, 0.0336], ["O", "2i", 0.4379, 0.5094, 0.7497]], "relaxed_in": "r²SCAN+U (U = 1.7 eV on Mn and 1 eV on Cr)", "starting_structure": "a calculated one from the Open Quantum Materials Database"}, "ground_state": {"method": "r²SCAN+U", "program": "dft", "energy_above_hull_meV_per_atom": 33}, "notes_on_the_results": {"notes": ["By their coarse meshes of k-points, the list's energies can be several meV off.", "The runs in the list of orders may have had another structure, spin state or filling of the orbitals than the ground state, so their energies needn't measure the coupling of its spins.", "The crystal's structure is within 0.1 Å of space group P2_1/m.", "The crystal's relaxation began in space group P2_1/m with 20 atoms in the primitive cell, and didn't keep that symmetry.", "Spins are parallel out to 3.70 Å, and opposed in all of the Cr1–Mn1 pairs at 3.75 Å and in all of the Cr2–Mn2 pairs at 3.75 Å. The pairs that O bridges at over 140° are Cr–O–Cr at 3.70 Å (160°), all parallel; Mn–O–Mn at 3.70 Å (155°), all parallel; and Cr–O–Mn at 3.75 Å (156 to 158°), all opposed.", "This is the lowest state found from 32 collinear starts and from another calculation's result. The list's distances and energies, per Mn or Cr atom, are from rougher runs with fewer k-points, on the structure to which parallel spins first relaxed. With the two compared states relaxed and with the full k-points, this state lies 24 meV per Mn or Cr atom below parallel spins. The two may differ in their structure, moments or orbitals as well as their order, so that needn't be a coupling of the spins, and the lead may be smaller. The list leaves out further states. In the list, the state at −7.2 is a metal.", "Parallel spins end 3.0 meV per Mn or Cr atom lower from a later start than from an earlier one, which may come from another structure, other moments or another filling of the orbitals.", "The electrons with a U may settle in several states, and this is the lowest that a search found in this cell. The orbitals with a U have less symmetry than the starting structure, and the atoms were free to follow.", "The search for the ground state also went on from the structure and moments of another calculation of this crystal, which had ended lower than its usual starts, and whose times aren't counted here.", "An antiferromagnet with a longer period may be lower."]}}